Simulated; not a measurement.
{"formula": "FeNiRhIr", "space_group": "Pmm2", "property": "electric field gradients and quadrupole couplings", "method": {"name": "r²SCAN", "program": "our DFT code", "known_error": "These runs use our DFT code's usual PAW data, as the ground state did."}, "notes": ["The gradients are for atoms at rest. Vzz is the tensor's principal value of largest size. A coupling is the size of eQVzz/h, for the isotope's tabulated quadrupole moment Q (Stone, IAEA, INDC(NDS)-0833, 2021).", "Spin–orbit coupling is left out, which can move the gradients at and beside Ir. In our tests it moved some heavy elements' by next to nothing, and Bi's in Bi₂Se₃ by over half.", "The gradients are those of the magnetic state, whose order, uneven filling of the orbitals or slight distortion can give a site a gradient or an asymmetry that the structure's symmetry forbids. Where it makes a site's atoms differ, the largest is given. An NQR line leaves out the hyperfine field of that order, which would split it.", "The remaining notes are on the crystal's structure and ground state.", "r²SCAN puts the magnetic metals Cr, Fe and Co too low in energy beside many of their compounds, so one that has been made can seem unstable, most of all where that element is among its competing phases.", "r²SCAN can give a metal moments that are too large, or that the real one lacks, and can choose the wrong order."], "caution": "Some of these results are doubtful; see the notes after them.", "values": {"sites": {"Fe": {"Vzz_1e21_V_per_m2": -1.76, "asymmetry": 0.41}, "Ni": {"Vzz_1e21_V_per_m2": -1.49, "asymmetry": 0.61, "isotope": "61Ni", "quadrupole_coupling_size_MHz": 5.85, "highest_NQR_line_MHz": 3.1}, "Rh": {"Vzz_1e21_V_per_m2": 2.55, "asymmetry": 0.11}, "Ir": {"Vzz_1e21_V_per_m2": 9.95, "asymmetry": 0.38, "Vzz_axis": "along b", "isotope": "191Ir", "quadrupole_coupling_size_MHz": 196, "highest_NQR_line_MHz": 101}}}, "structure": {"cell": {"a": 2.728, "b": 3.462, "c": 5.408}, "sites": [["Fe", "1a", 0, 0, 0], ["Ni", "1a", 0, 0, 0.4968], ["Rh", "1d", 0.5, 0.5, 0.7455], ["Ir", "1d", 0.5, 0.5, 0.2504]], "relaxed_in": "r²SCAN", "starting_structure": "a calculated one from the Alexandria database"}, "ground_state": {"method": "r²SCAN", "program": "our DFT code", "energy_above_hull_meV_per_atom": 54, "magnetic_order": "antiferromagnetic"}, "notes_on_the_results": {"notes": ["By Löwdin's projections in our DFT code, Ir's d orbitals hold 8.04 electrons, and dxy + dx²−y² − (dxz + dyz)/2 − dz² is −0.09, with z along the axis of Vzz. These counts move charge from anions to cations, so they compare only between sites with like neighbours, and to about 0.03 electron. A positive imbalance makes Vzz more positive, but uneven p orbitals, which aren't counted, often outweigh it.", "The gradient at Ir is less sure than the known error says.", "The gradient at Ni is less sure than the known error says. In our repeats of gradients over 0.3 × 10²¹ V/m² that passed our other checks, our DFT code's and VASP's sizes differed by over a quarter at 17 of 48 sites of Ni, against 4% of the sites of most other elements.", "At Fe, Ni and Rh, a coarser mesh of k-points may change the gradient by up to a quarter, or by 0.04 × 10²¹ V/m² where it is small."]}, "run_times": {"this_property": ["Our DFT code, r²SCAN single point with electric field gradients (8 atoms, 3,740 k-points, spin-polarised): 93 s on 16 vCPUs (Intel Xeon).", "Our DFT code, r²SCAN single point with electric field gradients on a coarser k-mesh as a check (8 atoms, 1,800 k-points, spin-polarised): 72 s on 16 vCPUs (Intel Xeon).", "Our DFT code, r²SCAN single point (8 atoms, 882 k-points, spin-polarised): 40 s on 16 vCPUs (AMD EPYC).", "Together these used 55 vCPU-minutes."]}}